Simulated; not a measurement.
{"formula": "YCo2RhB", "space_group": "P4/mmm", "property": "relaxed structure and formation energy", "method": {"name": "r²SCAN", "program": "dft", "known_error": "On magnetic metals in our tests, it missed measured formation enthalpies by 0.08 eV per atom and volumes by 2% on average. Its competing phases and elements may have used any of our builds. Put on one zero, their energies agreed within 0.13 meV per atom in nine of ten, but about one magnetic run in fifty ended in another state."}, "notes": ["A learned potential took the relaxation's first steps, and DFT finished it. No distortion of lower symmetry was looked for, except any that an order of spins or orbitals brings, so the crystal may be unstable against one.", "The hull is built from a list of measured and predicted phases of these elements, in the same method. Most of those were relaxed by a learned potential and then loosely by DFT, which in a few left the potential's cell as it was.", "In our tests the cohesive energies of 22 transition metals missed by 0.4 eV per atom on average, and a compound carries its elements' errors in proportion.", "The states at the Fermi level are averaged over about 0.1 eV.", "Our list of phases has no other structure of this formula, so none was compared.", "r²SCAN puts the magnetic metals Cr, Fe and Co too low in energy beside many of their compounds, so one that has been made can seem unstable, most of all where that element is among its competing phases. In our tests, the formation energies of CoSb, Co₂P, Zr₂Co, HfCo₂, FeGe, FeSi and Cr₃Si lay about 0.1 to 0.2 eV per atom above measured ones, but those of Pt's alloys with Cr or Fe (CrPt₃, FePt, FePt₃ and Fe₃Pt) lay about as far below.", "r²SCAN can give a metal moments that are too large, or that the real one lacks, and can choose the wrong order."], "values": {"formation_energy_eV_per_atom": -0.392, "energy_above_hull_meV_per_atom": 123, "cohesive_energy_eV_per_atom": 5.43, "band_gap_eV": 0.0, "states_at_fermi_level_per_eV_per_atom": 0.46, "unenhanced_sommerfeld_coefficient_mJ_per_K2_per_mol_of_atoms": 1.08, "density_g_per_cm3": 7.97, "volume_Å3_per_atom": 13.35, "magnetic_order": "antiferromagnetic", "kind_of_order_is_decided_in_this_method": true, "net_moment_μB_per_formula_unit": 0.0, "dimensions_of_bonding": 3, "is_polar": false, "nearest_neighbours_Å": {"Co–B": 2.01, "Rh–B": 2.07, "Y–Rh": 2.84}, "neighbours": {"Y": "4 Rh at 2.84 Å and 8 Co at 2.88 Å [cuboctahedron]", "Co": "2 B at 2.01 Å (180° apart), 4 Co at 2.84 Å, 4 Y at 2.88 Å and 4 Rh at 2.88 Å", "Rh": "2 B at 2.07 Å (180° apart), 4 Y at 2.84 Å and 8 Co at 2.88 Å", "B": "4 Co at 2.01 Å and 2 Rh at 2.07 Å [BCo₄Rh₂ octahedron]"}, "lowest_mixture_of_other_formulas": [{"formula": "YCo2B2", "space_group": "I4/mmm", "share_of_atoms": 0.4, "formation_energy_eV_per_atom": -0.526, "structure_is_from": "the Materials Project"}, {"formula": "Co", "share_of_atoms": 0.24}, {"formula": "YRh3B", "space_group": "Pm-3m", "share_of_atoms": 0.2, "formation_energy_eV_per_atom": -0.828, "structure_is_from": "the Materials Project"}, {"formula": "YRh", "space_group": "Pm-3m", "share_of_atoms": 0.16, "formation_energy_eV_per_atom": -0.874, "structure_is_from": "the Materials Project"}], "energy_above_that_mixture_meV_per_atom": 123}, "structure": {"cell": {"a": 4.014, "c": 4.144}, "sites": [["Y", "1a", 0, 0, 0], ["Co", "2e", 0, 0.5, 0.5], ["Rh", "1c", 0.5, 0.5, 0], ["B", "1d", 0.5, 0.5, 0.5]], "relaxed_in": "r²SCAN", "before_relaxation": {"source": "a calculated one from the Alexandria database", "space_group": "P4/mmm", "cell": {"a": 4.007, "c": 4.166}, "sites": [["Y", "1a", 0, 0, 0], ["Co", "2e", 0, 0.5, 0.5], ["Rh", "1c", 0.5, 0.5, 0], ["B", "1d", 0.5, 0.5, 0.5]]}}, "notes_on_the_results": {"notes": ["The formation energy is relative to hcp Y (ferromagnetic in r²SCAN, unlike the real metal; the moments lower that metal by about 40 meV per Y atom), ferromagnetic fcc Co (lower in r²SCAN than its usual form), fcc Rh and α-rhombohedral B."]}, "run_times": {"relaxation_and_ground_state": ["The learned potential PET-OMat, first guess at the structure, which DFT may not use (5 atoms): 10 s on 4 vCPUs (AMD EPYC).", "r²SCAN single point, 12 runs: from 4 s (5 atoms, 128 k-points, spin-polarised) to 26 s (5 atoms, 1,440 k-points, spin-polarised) on 4 vCPUs (AMD EPYC), summing to 3.0 min.", "r²SCAN single point, 4 runs (spin-polarised): from 7 s (20 atoms, 192 k-points, light settings) to 26 s (10 atoms, 720 k-points) on 16 vCPUs, summing to 52 s.", "r²SCAN relaxation (5 atoms, 588 k-points, spin-polarised, 6 steps): 11 s on 4 vCPUs (AMD EPYC).", "r²SCAN relaxation, 2 runs (10 atoms, spin-polarised): 15 s (7×7×7 k-mesh, 9 steps) and 23 s (720 k-points, 5 steps) on 16 vCPUs (AMD EPYC).", "r²SCAN single point with band energies (10 atoms, 720 k-points, bands at 160 k-points, spin-polarised): 14 s on 16 vCPUs (AMD EPYC).", "Together these used 41 vCPU-minutes."]}}